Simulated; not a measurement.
{"formula": "C11H11N3O2", "space_group": "Cc", "property": "refractive index and optical absorption", "method": {"name": "r²SCAN+rVV10 by independent particles, moved to HSE06's gap, without excitons, local fields, phonons or spin–orbit coupling", "program": "dft", "known_error": "In our tests on three crystals of molecules or rare-gas atoms the refractive index was 6 to 9% too high, partly because their relaxed cells are denser than the measured ones."}, "notes": ["Local fields, which are strong in a molecule or a molecular ion, would lower the index most along its bonds, and can halve the birefringence, though they hardly changed a carbonate's.", "The onsets rest on HSE06's gap, which is too narrow in such crystals, and leave out excitons, which lower a real edge and so take back much of that error, or reverse it. In our two tests, that gap lay 0.3 and 0.4 eV above the measured edge of absorption.", "Coordinates of k are in the reciprocal axes of the conventional cell.", "The remaining notes are on the crystal's structure and ground state.", "In a crystal of molecules, the gap in r²SCAN+rVV10 was typically 35 to 45% narrower than by G₀W₀ in our tests."], "structure": {"cell": {"a": 22.472, "b": 5.511, "c": 8.043, "beta": 90.75}, "sites": [["C", "4a", 0, 0.0341, 0], ["C", "4a", 0.0055, 0.4142, 0.8487], ["C", "4a", 0.0567, 0.0735, 0.0635], ["C", "4a", 0.0613, 0.4534, 0.9158], ["C", "4a", 0.0883, 0.2852, 0.0239], ["C", "4a", 0.1467, 0.3446, 0.097], ["C", "4a", 0.1778, 0.1578, 0.2061], ["C", "4a", 0.236, 0.2519, 0.2791], ["C", "4a", 0.3102, 0.4471, 0.0894], ["C", "4a", 0.3473, 0.1255, 0.993], ["C", "4a", 0.4737, 0.2954, 0.3919], ["H", "4a", 0.0761, 0.062, 0.6458], ["H", "4a", 0.0852, 0.3815, 0.3877], ["H", "4a", 0.1487, 0.1092, 0.309], ["H", "4a", 0.1845, -0.0115, 0.1374], ["H", "4a", 0.2306, 0.4369, 0.3234], ["H", "4a", 0.2506, 0.1392, 0.3831], ["H", "4a", 0.2995, 0.3663, 0.6181], ["H", "4a", 0.3741, 0.0024, 0.9209], ["H", "4a", 0.3958, 0.4567, 0.3844], ["H", "4a", 0.4755, 0.3724, 0.0333], ["H", "4a", 0.4851, 0.0442, 0.764], ["O", "4a", 0.1701, 0.4569, 0.5739], ["O", "4a", 0.4194, 0.3237, 0.3264], ["N", "4a", 0.2837, 0.2563, 0.1588], ["N", "4a", 0.3071, 0.0478, 0.0988], ["N", "4a", 0.3506, 0.3703, 0.9825]], "relaxed_in": "r²SCAN+rVV10", "starting_structure": "a measured one from the Crystallography Open Database"}, "values": {"refractive_index_at_long_wavelengths": 1.76, "electronic_permittivity": 3.11, "refractive_index_at_589_nm": 1.82, "refractive_index_at_589_nm_by_polarisation": {"at 15° from c": 1.66, "along b": 1.81, "at 16° from a": 1.98}, "birefringence_at_long_wavelengths": 0.253, "birefringence_at_589_nm": 0.323, "abbe_number": 17, "onset_of_direct_absorption_at_1_per_μm_eV": 4.07, "onset_above_band_gap_eV": 0.11, "onset_of_direct_absorption_at_10_per_μm_eV": 4.07, "direct_absorption_at_589_nm_per_μm": 0, "efficiency_of_an_ideal_solar_cell_0.5_μm_thick_by_direct_absorption_percent": 0.0}, "ground_state": {"method": "r²SCAN+rVV10", "program": "dft", "energy_above_hull_meV_per_atom": 219, "magnetic_order": "none"}, "notes_on_the_results": {"notes": ["Every transition is moved up by 0.78 eV, which makes the least direct gap 4.07 eV, as in HSE06. The band gap in HSE06 is 3.96 eV, and without phonons nothing is absorbed between the two.", "The transition across r²SCAN+rVV10's least direct gap, at a point near k = (0.83, 0.39, 0), is weak: its Kane energy 2|p|²/m is 0.72 eV, as a mean over polarisations. The first transition at that point whose mean Kane energy is 1 eV or more lies 0.23 eV higher. But absorption is strong just above that gap, so the transition across the least direct gap doesn't describe the edge.", "Some polarisation reaches 1 per μm at 4.07 eV, and at 4.24 eV all of them do, a spread of 0.17 eV. The first polarisation lies at 25° from a and the last at 22° from c, 87° apart.", "Up to 11 eV, the mean ε₂, smoothed by 0.1 eV, has 5 peaks, of which the lowest in energy and the most prominent are 5.6 at 4.3 eV, 1.6 at 5.3 eV, 2.5 at 6.3 eV and 3.3 at 7.6 eV.", "The remaining notes are on the crystal's structure and ground state.", "Its volume ends 6% smaller than in the measured structure from which it began. The calculation leaves out thermal and zero-point expansion."]}, "run_times": {"this_property": ["HSE06 single point with band energies (54 atoms, 15 k-points, bands at 6 k-points): 43 s on 16 vCPUs (AMD EPYC).", "r²SCAN+rVV10 single point with independent-particle optics (54 atoms, 36 k-points, 207 bands, k·p interpolation between the k-points): 50 s on 16 vCPUs (AMD EPYC).", "r²SCAN+rVV10 single point with independent-particle optics (54 atoms, 36 k-points, 1 k-point for the optics, 74 empty bands): 42 s on 16 vCPUs (AMD EPYC).", "Together these used 36 vCPU-minutes."]}}